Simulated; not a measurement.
{"formula": "Ag3Sn", "space_group": "Pmmn", "property": "orbital make-up of the electronic states", "method": {"name": "r²SCAN, with Löwdin's projections of the states", "program": "our DFT code", "known_error": "In our tests on 61 crystals, our DFT code and VASP agreed within 0.05 eV on a centre and 1 point on a share nine times in ten, but another choice of orbitals often changes a share by 10 to 60% of itself, and typically moves a centre by 0.1 eV, or by 0.3 for an early metal's d and 0.7 for a metal's p."}, "notes": ["Our DFT code projects the states on free atoms' orbitals, made orthogonal by Löwdin's method, and our own script averages over energy, so counts and shares are approximate.", "A shell's centre is the mean energy of the middle 80% of its filled states, over all its element's atoms, and its marks are the means around their 10% and 90% points. Its count includes its share of the bonds, so a formally empty shell has one too.", "Energies are from the Fermi level, and states are counted down to −12 eV, or −17 for Sn 5s and Sn 5p. A shell may have gaps between its marks, so its centre is a mean and needn't be a level. Weight in a distant band can pull a mark far out, and the centre too.", "Densities of states are of both spins, and are converged to about 5%, except beside narrow peaks and in dips. Those at the Fermi level are averaged over about 0.1 eV, so beside a steep edge they take in its tail.", "The rest of the states lies in shells that aren't named, such as most elements' outer s, or in no orbital, as between the atoms. Most metals' empty p shells aren't projected on, so their neighbours' counts and shares take in part of that weight.", "These states are calculated without spin–orbit coupling, which would split Sn 5p.", "The remaining notes are on the crystal's structure and ground state.", "r²SCAN puts grey tin, the reference for Sn, about 0.1 eV per atom too far below white tin, the metal (against the real difference in Mehl et al., arXiv:2010.07168). So a metal's formation energy can be about 0.1 eV too high for each Sn atom, as our fit to measured intermetallics also finds, with a wide scatter. That changes its energy above the hull only where elemental Sn is a competing phase."], "values": {"filled_shells": {"Ag 4d": {"electrons_per_atom": 9.8, "centre_eV": -5.07, "lower_mark_eV": -6.2, "upper_mark_eV": -3.9}, "Sn 5s": {"electrons_per_atom": 1.7, "centre_eV": -7.46, "lower_mark_eV": -9.5, "upper_mark_eV": -1.7}, "Sn 5p": {"electrons_per_atom": 3.2, "centre_eV": -3.29, "lower_mark_eV": -6.4, "upper_mark_eV": -0.6}}, "states_at_the_fermi_level_per_eV_per_atom": 0.26, "mean_states_per_eV_per_atom_in_ranges_from_the_fermi_level": {"−1.5 to 0 eV": 0.31, "−0.3 to 0 eV": 0.27, "0 to 0.3 eV": 0.25, "0 to 1.5 eV": 0.23}, "shares_at_the_fermi_level_percent": {"Sn 5p": 52, "Ag 4d": 14, "Sn 5s": 6, "the rest": 27}, "states_at_the_fermi_level_per_eV_per_atom_of_its_element": {"Ag 4d": 0.049, "Sn 5s": 0.064, "Sn 5p": 0.55}}, "structure": {"origin_choice": 2, "cell": {"a": 4.802, "b": 6.005, "c": 5.22}, "sites": [["Ag", "2a", 0.25, 0.25, 0.1736], ["Ag", "4e", 0.25, 0.0004, 0.6623], ["Sn", "2b", 0.25, 0.75, 0.1676]], "relaxed_in": "r²SCAN", "starting_structure": "a measured one from the Crystallography Open Database"}, "ground_state": {"method": "r²SCAN", "program": "our DFT code", "energy_above_hull_meV_per_atom": 19, "magnetic_order": "none"}, "notes_on_the_results": {"notes": ["Within 1.5 eV of the Fermi level the density of states, per eV and atom and averaged over about 0.1 eV, is highest (0.35) at −0.70 eV. Within 1.5 eV of the Fermi level it is lowest (0.19) at +1.05 eV."]}, "run_times": {"this_property": ["Our DFT code, r²SCAN single point with density of states (8 atoms, 336 k-points, 2,002-point k-mesh for the density of states): 25 s on 16 vCPUs (Intel Xeon)."]}}